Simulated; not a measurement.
{"property": "hyperfine couplings of a paramagnetic defect, as ESR and ENDOR would see them", "host": "wurtzite GaN", "formula": "GaN", "defect": "Al on a site of Ga next to Li on a site of Ga", "symbol": "Al_Ga–Li_Ga", "charge": 0, "spin_S": "1", "method": "Every coupling is calculated by DFT, and not measured, in the plane-wave PAW program VASP 6.6.1 (a patched build), with the tensors as in Szász, Hornos, Marsman and Gali (Phys. Rev. B 88, 075202). Each is under its method's name: the screened hybrid HSE06; DD-PBE0, an unscreened hybrid with a share of 1/ε∞ = 0.184 of exact exchange (with ε∞ from r²SCAN in our DFT code); the meta-GGA r²SCAN; or the GGA PBEsol. With less exact exchange a trapped carrier tends to spread further. The cell has 156 sites, on r²SCAN's lattice from our DFT code, with the Γ point alone, a cutoff of 435 eV and the PAW files Al_GW, Ga_d_GW, Li_sv_GW and N. The starting structure and the spin came from an earlier search over sites, shapes and spins, in r²SCAN and HSE06 in our DFT code. HSE06 relaxed it at that spin, aiming at forces under 0.05 eV/Å. Each method was then made self-consistent at that one structure and spin, from HSE06's orbitals. To show the one k-point's error, which is probably smaller in the hybrids, PBEsol was also run on a 2×2×2 Monkhorst–Pack mesh. The contact term includes VASP's perturbative term for the core's polarisation at N, which VASP finds with a GGA's potential in every method. It leaves out the frozen core's polarisation at Al and Ga. No zero-field splitting is given, since this method can't give one for spins on heavier atoms or on separate anions. The calculation is scalar-relativistic, with no spin–orbit coupling, and so has no g shift and no orbital term. It has no vibrations either. Nuclear spins, moments and abundances are from EasySpin's table, after Stone (IAEA INDC(NDS)-0658 and 0650).", "lab_check": "For nuclei other than transition-metal guests' own, the method passed its check against 73 measured couplings of 45 centres: HSE06's median error in a coupling's size was 7%, with 65 within 30%. DD-PBE0's was 7%, r²SCAN's 10% and PBEsol's 19%. HSE06's median error in 16 measured quadrupole couplings' sizes was 8%, and 58 of 71 centres had the point group of their source's model. Signs weren't checked, and many of the measured values were read from abstracts or from others' tables. Another 8 measured centres have no finished calculation.", "known_error": "In tests in HSE06 on a few centres, the largest coupling of the atom with the most spin changed by up to 7% in a cell twice as large (5 centres, in SiC, AlN, Si₃N₄ and HfO₂), by up to 3% with a higher cutoff and finer grids (9 centres), and by under 1% when relaxed further (10). In the first two of those tests, weaker couplings changed by up to 11% and 6%. All of those were at the Γ point. For five more centres in smaller cells of InGaZnO₄, In₂O₃ and ZnO, three of them at a mean-value point, the higher cutoff and finer grids changed none by over 4%. In narrower gaps the spin reaches further, and the errors are larger: for Se⁺ in Si, in PBEsol, 512 sites on a mesh changed the nearest Si's coupling by about 20%, and a weaker one by over a factor of two. Each PAW file was tested on a few small radicals or free ions, against all-electron X2C in PySCF in the same functional, with the coupling's operator by our own code. Each isotope below has VASP's error in a for the worst test with s-like spin, and for the worst with pure p or d spin, whose a comes from polarisation alone, where there was such a test. Those errors are percentages of the all-electron HSE06 value, and a positive one lies on the side away from zero. With p or d spin, much of r²SCAN's and PBEsol's difference from HSE06 in a is this error in the core's treatment, so b and the atoms' spins compare the functionals more fairly. The field gradients weren't tested in that way. Quadrupole couplings of B, Zn, Ga, Ge and In may be somewhat off. Searching 61 defects again, with three times the random moves, found a lower state at 7 of their 183 stable charges (4%).", "definitions": "Couplings are for H = S·A·I, with the state's whole spin S, and include the sign of the isotope's magnetic moment. The isotropic part a is the contact term. The axial part b is half of the dipolar principal value of largest size, so an axial tensor has a + 2b along its axis and a − b across it. At g = 2, 28.0 MHz splits a line by 1 mT. Vzz is the electric field gradient's principal value of largest size, and η is |Vxx − Vyy|/|Vzz|. In the methods other than HSE06, b and Vzz are from the principal values whose axes lie nearest to HSE06's. An atom's spin is the net spin, in electrons, of all the space that is nearer to it than to any other atom, so a vacancy's is shared among its neighbours. The parts by angular momentum are those within its PAW sphere, which misses much of a diffuse orbital and can take in some of a neighbour's. Places are in Å from the defect's middle. They and the axes are in the Cartesian frame of the primitive cell below. A small v is a vacancy.", "notes": ["The quadrupole coupling of Al may be somewhat too small, through its PAW file.", "The quadrupole coupling of Li may be somewhat too large. "], "structure_in_HSE06": {"in_words": "One Al lies on a 4-fold site of Ga, with 4 N at 1.84 to 1.92 Å. One Li lies on a 4-fold site of Ga, with 4 N at 1.92 to 2.32 Å. Those two atoms are 3.17 Å apart.", "atoms_as_element_x_y_z_spin": ["Al -0.85 1.34 0.06 0.00", "Li 0.85 -1.34 -0.06 0.06", "N 0.68 0.51 -0.55 0.05", "N -0.88 3.14 -0.54 0.00", "N -2.42 0.45 -0.55 0.00", "N -0.87 1.34 1.98 0.00", "N 2.37 -2.39 -0.57 0.06", "N -1.04 -2.45 -0.63 0.76", "N 0.73 -1.43 2.25 0.76"]}, "spin_on_all_atoms_by_element": {"HSE06": {"Al": 0.0, "Ga": -0.04, "Li": 0.06, "N": 1.98}, "DD-PBE0": {"Al": 0.0, "Ga": -0.03, "Li": 0.05, "N": 1.98}, "r²SCAN": {"Al": 0.0, "Ga": -0.05, "Li": 0.04, "N": 2.01}, "PBEsol": {"Al": 0.0, "Ga": 0.01, "Li": 0.04, "N": 1.96}, "PBEsol on the mesh": {"Al": 0.0, "Ga": 0.01, "Li": 0.04, "N": 1.94}}, "isotopes": {"⁷Li": {"I": "3/2", "γ/2π_MHz/T": 16.548, "Q_barn": -0.04, "natural_abundance_percent": 92.41, "tests_on_radicals": {"with s-like spin": {"all_electron_a_in_HSE06_MHz": 385, "VASP's_error_percent": {"HSE06": -5, "r²SCAN": -7, "PBEsol": -4}}}}, "²⁷Al": {"I": "5/2", "γ/2π_MHz/T": 11.103, "Q_barn": 0.1466, "natural_abundance_percent": 100.0, "tests_on_radicals": {"with s-like spin": {"all_electron_a_in_HSE06_MHz": 640, "VASP's_error_percent": {"HSE06": -1, "r²SCAN": -5, "PBEsol": 0}}, "with pure p spin": {"all_electron_a_in_HSE06_MHz": -118, "VASP's_error_percent": {"HSE06": 4, "r²SCAN": 11, "PBEsol": -4}}, "VASP's_error_in_b_in_HSE06_percent": 0}}, "⁶⁹Ga": {"I": "3/2", "γ/2π_MHz/T": 10.248, "Q_barn": 0.171, "natural_abundance_percent": 60.108, "tests_on_radicals": {"with s-like spin": {"all_electron_a_in_HSE06_MHz": 1783, "VASP's_error_percent": {"HSE06": -1, "r²SCAN": -3, "PBEsol": 0}}, "with pure p spin": {"all_electron_a_in_HSE06_MHz": -310, "VASP's_error_percent": {"HSE06": 22, "r²SCAN": 31, "PBEsol": 5}}, "VASP's_error_in_b_in_HSE06_percent": -2}}, "¹⁴N": {"I": "1", "γ/2π_MHz/T": 3.078, "Q_barn": 0.02044, "natural_abundance_percent": 99.632, "tests_on_radicals": {"with s-like spin": {"all_electron_a_in_HSE06_MHz": 127, "VASP's_error_percent": {"HSE06": 2, "r²SCAN": 13, "PBEsol": 5}}, "with pure p spin": {"all_electron_a_in_HSE06_MHz": 26.2, "VASP's_error_percent": {"HSE06": 6, "r²SCAN": 67, "PBEsol": 22}}, "VASP's_error_in_b_in_HSE06_percent": 3}}}, "about_the_shells": "No symmetry was imposed on the runs. The approximate point group has those of the crystal's operations that keep the nearby atoms within 0.07 Å (0.2 Å in a flexible network, if its bonds match), and the main spins and their couplings within 15%, in HSE06 or on a mesh if one was run. Spins and tensors are averaged over it, since the supercell and its k-point often have less symmetry than the defect. Where they split like nuclei by more than that, the group found is too low. A shell is the nuclei of one element that lie about as far from the defect's middle and whose principal values match within about 5% of the largest, by symmetry or by chance. Its values are their mean, and its place, neighbours and axis are those of one of them. Only the defect's own atoms, those with the most spin and the most strongly coupled are given, and none that lies nearly as close to the defect's image in the next cell. The values are for one frozen structure, whose spin can be gathered on fewer atoms than ESR finds. A real centre that hops or tunnels between like distortions shows their average, and one on another of the host's sites may differ.", "approximate_point_group": "C1", "shells": [{"nucleus": "⁷Li", "count": 1, "role": "the defect's own", "place_Å": "0.85 -1.34 -0.06", "from_the_nearest_atom_with_the_most_spin_Å": 2.27, "neighbours": "4 N at 1.92 to 2.32 Å", "spin_on_each_atom": {"HSE06": 0.057, "DD-PBE0": 0.053, "r²SCAN": 0.044, "PBEsol": 0.038, "PBEsol on the mesh": 0.044}, "spin_in_its_sphere_in_HSE06": {"s": -0.001, "p": 0.006}, "isotropic_a_MHz": {"HSE06": -6.67, "DD-PBE0": -7.91, "PBEsol": -4.93, "PBEsol on the mesh": -5.71}, "axial_b_MHz": {"HSE06": -1.47, "DD-PBE0": -1.33, "r²SCAN": -1.13, "PBEsol": -0.7, "PBEsol on the mesh": -0.76}, "principal_values_in_HSE06_MHz": [-9.61, -5.67, -4.74], "axis_of_b_in_HSE06": "-0.50 0.86 0.00", "quadrupole_coupling_eQVzz/h_MHz": {"HSE06": 0.43, "DD-PBE0": 0.41, "r²SCAN": 0.4, "PBEsol": 0.32, "PBEsol on the mesh": 0.33}, "η_in_HSE06": 0.38}, {"nucleus": "²⁷Al", "count": 1, "role": "the defect's own", "place_Å": "-0.85 1.34 0.06", "from_the_nearest_atom_with_the_most_spin_Å": 3.86, "neighbours": "4 N at 1.84 to 1.92 Å", "spin_on_each_atom": {"HSE06": -0.001, "DD-PBE0": -0.001, "r²SCAN": -0.001, "PBEsol": 0.0, "PBEsol on the mesh": 0.0}, "spin_in_its_sphere_in_HSE06": {"p": -0.001}, "isotropic_a_MHz": {"HSE06": -1.38, "DD-PBE0": -1.68, "r²SCAN": -2.26, "PBEsol": -2.38, "PBEsol on the mesh": -2.5}, "axial_b_MHz": {"HSE06": 0.23, "DD-PBE0": 0.22, "r²SCAN": 0.2, "PBEsol": 0.16, "PBEsol on the mesh": 0.18}, "principal_values_in_HSE06_MHz": [-1.67, -1.54, -0.93], "axis_of_b_in_HSE06": "-0.32 0.94 -0.14", "quadrupole_coupling_eQVzz/h_MHz": {"HSE06": -5.3, "DD-PBE0": -5.22, "r²SCAN": -5.02, "PBEsol": -5.04, "PBEsol on the mesh": -4.97}, "η_in_HSE06": 0.37}, {"nucleus": "⁶⁹Ga", "count": 1, "place_Å": "-0.84 -4.25 0.09", "from_the_nearest_atom_with_the_most_spin_Å": 1.94, "neighbours": "4 N at 1.92 to 1.94 Å", "spin_on_each_atom": {"HSE06": -0.005, "DD-PBE0": -0.005, "r²SCAN": -0.006, "PBEsol": -0.001, "PBEsol on the mesh": -0.001}, "spin_in_its_sphere_in_HSE06": {"s": -0.006, "p": -0.01, "d": 0.01}, "isotropic_a_MHz": {"HSE06": -52.5, "DD-PBE0": -50.2, "r²SCAN": -52.0, "PBEsol": -36.6, "PBEsol on the mesh": -37.2}, "axial_b_MHz": {"HSE06": 0.7, "DD-PBE0": 0.85, "r²SCAN": 0.86, "PBEsol": 1.0, "PBEsol on the mesh": 1.11}, "principal_values_in_HSE06_MHz": [-53.7, -52.7, -51.1], "axis_of_b_in_HSE06": "0.25 0.97 -0.05", "quadrupole_coupling_eQVzz/h_MHz": {"HSE06": 13.1, "DD-PBE0": 12.5, "r²SCAN": 11.2, "PBEsol": 9.35, "PBEsol on the mesh": 9.69}, "η_in_HSE06": 0.56}, {"nucleus": "⁶⁹Ga", "count": 1, "place_Å": "-2.49 -1.37 0.09", "from_the_nearest_atom_with_the_most_spin_Å": 1.95, "neighbours": "4 N at 1.93 to 1.95 Å", "spin_on_each_atom": {"HSE06": -0.006, "DD-PBE0": -0.005, "r²SCAN": -0.006, "PBEsol": -0.001, "PBEsol on the mesh": -0.001}, "spin_in_its_sphere_in_HSE06": {"s": -0.006, "p": -0.01, "d": 0.009}, "isotropic_a_MHz": {"HSE06": -52.2, "DD-PBE0": -49.7, "r²SCAN": -50.9, "PBEsol": -35.5, "PBEsol on the mesh": -36.9}, "axial_b_MHz": {"HSE06": 0.7, "DD-PBE0": 0.85, "r²SCAN": 0.82, "PBEsol": 0.95, "PBEsol on the mesh": 1.06}, "principal_values_in_HSE06_MHz": [-53.4, -52.5, -50.8], "axis_of_b_in_HSE06": "0.96 -0.29 -0.07", "quadrupole_coupling_eQVzz/h_MHz": {"HSE06": 13.2, "DD-PBE0": 12.6, "r²SCAN": 11.3, "PBEsol": 9.63, "PBEsol on the mesh": 10.1}, "η_in_HSE06": 0.52}, {"nucleus": "⁶⁹Ga", "count": 1, "place_Å": "-0.91 -2.38 2.68", "from_the_nearest_atom_with_the_most_spin_Å": 1.95, "neighbours": "4 N at 1.93 to 1.95 Å", "spin_on_each_atom": {"HSE06": -0.005, "DD-PBE0": -0.004, "r²SCAN": -0.006, "PBEsol": -0.001, "PBEsol on the mesh": -0.001}, "spin_in_its_sphere_in_HSE06": {"s": -0.006, "p": -0.009, "d": 0.009}, "isotropic_a_MHz": {"HSE06": -50.0, "DD-PBE0": -47.6, "r²SCAN": -48.8, "PBEsol": -35.4, "PBEsol on the mesh": -36.2}, "axial_b_MHz": {"HSE06": -0.64, "DD-PBE0": -0.74, "r²SCAN": -0.59, "PBEsol": -1.01, "PBEsol on the mesh": -1.05}, "principal_values_in_HSE06_MHz": [-51.3, -49.9, -48.9], "axis_of_b_in_HSE06": "-0.51 0.86 0.00", "quadrupole_coupling_eQVzz/h_MHz": {"HSE06": 13.1, "DD-PBE0": 12.6, "r²SCAN": 11.6, "PBEsol": 10.1, "PBEsol on the mesh": 10.5}, "η_in_HSE06": 0.2}, {"nucleus": "¹⁴N", "count": 2, "role": "the one with the most spin in HSE06", "place_Å": "0.73 -1.43 2.25", "neighbours": "3 Ga at 1.95 Å and 1 Li at 2.32 Å", "spin_on_each_atom": {"HSE06": 0.764, "DD-PBE0": 0.72, "r²SCAN": 0.66, "PBEsol": 0.488, "PBEsol on the mesh": 0.526}, "spin_in_its_sphere_in_HSE06": {"s": 0.019, "p": 0.505}, "isotropic_a_MHz": {"HSE06": 13.4, "DD-PBE0": 11.8, "r²SCAN": 22.4, "PBEsol": 7.27, "PBEsol on the mesh": 7.86}, "core's_part_of_a_in_HSE06_MHz": -18.0, "axial_b_MHz": {"HSE06": 17.7, "DD-PBE0": 16.7, "r²SCAN": 15.5, "PBEsol": 10.8, "PBEsol on the mesh": 11.8}, "principal_values_in_HSE06_MHz": [48.7, -4.51, -4.11], "axis_of_b_in_HSE06": "-0.02 0.00 1.00", "quadrupole_coupling_eQVzz/h_MHz": {"HSE06": 4.31, "DD-PBE0": 3.92, "r²SCAN": 3.29, "PBEsol": 1.59, "PBEsol on the mesh": 2.0}, "η_in_HSE06": 0.03}, {"nucleus": "⁶⁹Ga", "count": 1, "place_Å": "-0.86 -2.35 -2.58", "from_the_nearest_atom_with_the_most_spin_Å": 1.96, "neighbours": "4 N at 1.92 to 1.96 Å", "spin_on_each_atom": {"HSE06": -0.005, "DD-PBE0": -0.004, "r²SCAN": -0.005, "PBEsol": 0.001, "PBEsol on the mesh": 0.001}, "spin_in_its_sphere_in_HSE06": {"s": -0.005, "p": -0.01, "d": 0.01}, "isotropic_a_MHz": {"HSE06": -46.8, "DD-PBE0": -45.1, "r²SCAN": -47.4, "PBEsol": -33.9, "PBEsol on the mesh": -35.1}, "axial_b_MHz": {"HSE06": 1.14, "DD-PBE0": 1.16, "r²SCAN": 1.12, "PBEsol": 1.46, "PBEsol on the mesh": 1.39}, "principal_values_in_HSE06_MHz": [-48.5, -47.5, -44.5], "axis_of_b_in_HSE06": "-0.65 -0.38 0.66", "quadrupole_coupling_eQVzz/h_MHz": {"HSE06": 15.9, "DD-PBE0": 14.8, "r²SCAN": 12.9, "PBEsol": 9.58, "PBEsol on the mesh": 10.3}, "η_in_HSE06": 0.39}, {"nucleus": "¹⁴N", "count": 1, "place_Å": "2.37 -2.39 -0.57", "from_the_nearest_atom_with_the_most_spin_Å": 3.4, "neighbours": "3 Ga at 1.89 to 1.91 Å and 1 Li at 1.92 Å", "spin_on_each_atom": {"HSE06": 0.062, "DD-PBE0": 0.078, "r²SCAN": 0.096, "PBEsol": 0.111, "PBEsol on the mesh": 0.121}, "spin_in_its_sphere_in_HSE06": {"s": 0.003, "p": 0.046}, "isotropic_a_MHz": {"HSE06": 2.69, "DD-PBE0": 2.71, "r²SCAN": 4.13, "PBEsol": 2.33, "PBEsol on the mesh": 2.59}, "core's_part_of_a_in_HSE06_MHz": -1.64, "axial_b_MHz": {"HSE06": 1.41, "DD-PBE0": 1.75, "r²SCAN": 2.11, "PBEsol": 2.24, "PBEsol on the mesh": 2.55}, "principal_values_in_HSE06_MHz": [5.51, 1.6, 0.96], "axis_of_b_in_HSE06": "0.86 -0.16 -0.48", "quadrupole_coupling_eQVzz/h_MHz": {"HSE06": -1.71, "DD-PBE0": -1.64, "r²SCAN": -1.58, "PBEsol": -1.55, "PBEsol on the mesh": -1.44}, "η_in_HSE06": 0.09}], "agreement_between_methods": {"about": "Each is against HSE06. The overlap is 1 − Σ|s − s′|/Σ(|s| + |s′|) over all atoms, and is 1 where their spins are the same. The counts and the mean are over the shells above that have a principal value of 5 MHz or more in HSE06, and the mean is of the changes' sizes, in the principal value whose axis lies nearest to that of HSE06's largest.", "DD-PBE0": {"overlap_of_the_atoms'_spins": 0.96, "shells_with_the_same_sign_of_a": "7 of 7", "same_strongest_shell": true, "mean_change_in_the_largest_principal_value_percent": 7}, "r²SCAN": {"overlap_of_the_atoms'_spins": 0.89, "shells_with_the_same_sign_of_a": "6 of 6", "same_strongest_shell": false, "mean_change_in_the_largest_principal_value_percent": 11}, "PBEsol": {"overlap_of_the_atoms'_spins": 0.73, "shells_with_the_same_sign_of_a": "7 of 7", "same_strongest_shell": true, "mean_change_in_the_largest_principal_value_percent": 30}}, "host_crystal": {"space_group": "P6_3mc", "primitive_cell_Å": ["3.1839 0.0000 0.0000", "-1.5920 2.7574 0.0000", "0.0000 0.0000 5.1846"], "supercell_matrix": [[3, -1, 1], [-2, -3, 2], [1, -2, -2]], "nearest_image_Å": 12.6}, "run_times": ["a rough start in PBEsol or PBEsol+U, an HSE06 relaxation, and the couplings in HSE06 and then in the three other methods, and in PBEsol on a mesh, in VASP (156 atoms): 6,765 s on 32 vCPUs (AMD EPYC)."]}